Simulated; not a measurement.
{"material": "HfRu on SiGe(001)", "family": "metallic compounds on silicon and germanium", "design": {"semiconductor": "SiGe", "face": "(001)", "contact": "HfRu"}, "name": "HfRu on SiGe(001)", "semiconductor": "SiGe", "semiconductor_face": "(001)", "contact": "HfRu", "contact_structure": "relaxed from COD 1538250", "contact_space_group": "Pm-3m", "spin": "none, so any magnetic order is left out", "terminating_element": null, "segregated_element": null, "method": "Periodic cells of alternating semiconductor and contact, each with two interfaces and its own orientation of the contact, which takes the strain. The learned potential PET-MAD chose each cell's endings and arrangement. Our DFT code then relaxed all but the semiconductor's middle in r²SCAN (PAW, 480 eV). A barrier joins r²SCAN's Fermi level to the bulk's HSE06 band edges through the electrostatic potential in that middle, with spin–orbit coupling in the valence edge. It and the interface energy are means of the cell's two interfaces. The interface energy is against the bulk semiconductor and the strained contact, whose strain energy is the learned potential's, at the chemical potentials given, which are in the middle of any range that is left free, and against the pure element for any added atoms. That with no reservoir has each cell at the potentials that favour it least, of those that the two crystals allow. A relaxation has settled once its forces are under 0.12 eV/Å and the next step promises under 0.03 eV, or once they are under 0.35 eV/Å and two steps have gained under 0.03 eV.", "check_against_measurements": {"summary": "This method failed its comparison with measurements on such contacts. Against published barriers of 12 compound contacts on Si and Ge, half of them sputtered nitrides and most with one reading, it was 0.30 eV off (root mean square). The difference between two contacts was 0.36 eV off, which is worse than the 0.26 eV of predicting none, and had the right sign in only 7 of 18 pairs that differ by 0.2 eV or more. Three of the nitrides, including the worst miss, had an amorphous layer at the interface, which the calculation lacks, but it fails without them too. SiGe and interface energies are unchecked. So these values are this method's, and aren't known to be a real contact's.", "properties": {}}, "notes": ["every interface is clean and at 0 K; the search lets the outer 3 to 4 Å of each crystal mix, which for a reactive metal can take up most or all of the contact, as that may be only 11 Å thick", "the search is short and can miss the lowest arrangement, and the barriers have no image lowering or band bending", "the k-mesh is shifted to leave out the zone's centre, so states at a band's very edge aren't sampled; a negative barrier means that the Fermi level lies in the band, and its size is rough", "VASP supplied the band edges' small steps from the k-mesh to the true extrema, and the spin–orbit shift", "SiGe is an ordered crystal, which stands for the alloy with equal parts"], "caution": "Some of these results are doubtful; see the notes after them.", "electron_barrier_eV": 0.59, "hole_barrier_eV": 0.44, "hse06_band_gap_eV": 1.03, "interface_energy_J_per_m2": 0.76, "interface_energy_with_no_reservoir_J_per_m2": 1.06, "values_are": "means over the cells", "cells_without_a_result": 0, "barrier_standard_error_eV": 0.28, "barrier_standard_error_is": "from the difference between a cell's two interfaces", "chemical_potentials_against_the_elements_eV": {"Si": 0.01, "Ge": 0.01, "Hf": -0.86, "Ru": -0.86}, "cells": [{"contact_face": "(111)", "contact_strains_percent": [3.0, -0.9], "area_angstrom2": 92.2, "formula": "Ge53Hf31Ru35Si53", "electron_barrier_eV": 0.59, "hole_barrier_eV": 0.44, "interface_energy_J_per_m2": 0.76, "rough_electron_barriers_at_the_semiconductors_upper_and_lower_faces_from_the_field_in_its_middle_eV": [0.87, 0.31], "k_mesh": [4, 2, 1], "largest_force_eV_per_angstrom": 0.075, "relaxation_settled": true, "thickest_mixed_layer_angstrom": 1.7, "contact_atoms": 66, "contact_atoms_over_3.6_angstrom_from_the_semiconductors": 35, "structure_from_the_learned_potential": {"lattice_angstrom": [[-7.841, 0.0, 0.0], [-3.921, -11.762, 0.0], [2.817, 1.253, 36.446]], "species": ["Hf", "Hf", "Hf", "Hf", "Hf", "Ru", "Ru", "Ru", "Ru", "Ru", "Hf", "Hf", "Hf", "Hf", "Hf", "Ru", "Ru", "Ru", "Ru", "Ru", "Si", "Si", "Si", "Si", "Si", "Hf", "Ge", "Ge", "Ge", "Ge", "Ge", "Ge", "Si", "Si", "Si", "Si", "Si", "Si", "Ge", "Ge", "Ge", "Ge", "Ge", "Ge", "Si", "Si", "Si", "Si", "Si", "Si", "Ge", "Ge", "Ge", "Ge", "Ge", "Ge", "Si", "Si", "Si", "Si", "Si", "Si", "Ge", "Ge", "Ge", "Ge", "Ge", "Ge", "Si", "Si", "Si", "Si", "Si", "Si", "Ge", "Ge", "Ge", "Ge", "Ge", "Ge", "Si", "Si", "Si", "Si", "Si", "Si", "Ge", "Ge", "Ge", "Ge", "Ge", "Ge", "Si", "Si", "Si", "Si", "Si", "Si", "Ge", "Ge", "Ge", "Ge", "Ge", "Ge", "Si", "Si", "Si", "Si", "Si", "Si", "Ge", "Ge", "Ge", "Ge", "Ge", "Ge", "Ge", "Si", "Si", "Si", "Si", "Si", "Ge", "Ge", "Ge", "Ge", "Si", "Ru", "Ru", "Ru", "Ru", "Ru", "Hf", "Hf", "Hf", "Hf", "Hf", "Ru", "Ru", "Ru", "Ru", "Ru", "Hf", "Hf", "Hf", "Hf", "Hf", "Ru", "Ru", "Ru", "Ru", "Ru", "Hf", "Hf", "Hf", "Hf", "Hf", "Ru", "Ru", "Ru", "Ru", "Ru", "Hf", "Hf", "Hf", "Hf", "Hf", "Ru", "Ru", "Ru", "Ru", "Ru"], "cartesian_positions_angstrom": [[-3.344, -9.545, -15.546], [-3.341, -0.119, -15.498], [-7.25, -7.182, -15.503], [-7.283, -2.485, -15.49], [-3.374, -4.796, -15.483], [-8.582, -9.552, -14.666], [-4.648, -7.183, -14.586], [-4.68, -2.48, -14.557], [-0.72, -0.122, -14.576], [-8.582, -4.78, -14.543], [-9.867, -7.123, -13.678], [-5.93, -0.133, -13.527], [-5.945, -9.533, -13.546], [-2.122, -2.406, -13.502], [-6.026, -4.92, -13.465], [-7.269, -2.467, -12.802], [-3.294, -9.462, -12.818], [-3.314, -4.812, -12.759], [-7.284, -7.32, -12.77], [-7.202, -11.755, -12.703], [-8.548, -9.426, -12.354], [-4.802, -2.776, -12.206], [-0.763, -0.093, -12.207], [-4.641, -7.371, -12.19], [-8.695, -4.447, -12.146], [-9.984, -7.901, -10.707], [-7.79, -6.038, -10.579], [-3.991, -5.707, -10.49], [-7.766, -1.744, -10.467], [-3.905, -10.245, -10.45], [-3.872, -1.408, -10.429], [-7.772, -10.512, -10.341], [-1.922, -1.911, -9.112], [-5.923, -5.787, -9.083], [-5.834, -1.798, -9.025], [-5.835, -9.853, -9.075], [-1.948, -5.866, -9.037], [-9.779, -10.005, -8.987], [-5.886, -7.816, -7.733], [-5.886, -3.839, -7.692], [-1.956, -3.869, -7.68], [-9.809, -7.888, -7.642], [-1.927, -0.007, -7.62], [-5.887, -0.036, -7.448], [-7.822, -7.847, -6.278], [-7.832, -3.905, -6.268], [-3.951, -7.848, -6.275], [-3.932, -3.914, -6.274], [-3.868, 0.001, -6.206], [-0.033, -0.001, -6.183], [-7.841, -5.881, -4.852], [-7.841, -1.96, -4.852], [-3.921, -5.881, -4.852], [-3.921, -1.96, -4.852], [-7.841, -9.802, -4.852], [-3.921, -9.802, -4.852], [-5.881, -9.802, -3.465], [-5.881, -5.881, -3.465], [-9.802, -9.802, -3.465], [-1.96, -5.881, -3.465], [-1.96, -1.96, -3.465], [-5.881, -1.96, -3.465], [-5.881, -7.841, -2.079], [-5.881, -3.921, -2.079], [-9.802, -7.841, -2.079], [-1.96, -3.921, -2.079], [-5.881, -11.762, -2.079], [-9.802, -11.762, -2.079], [-3.921, -11.762, -0.693], [-3.921, -7.841, -0.693], [-7.841, -11.762, -0.693], [-7.841, -7.841, -0.693], [-7.841, -3.921, -0.693], [-3.921, -3.921, -0.693], [-3.921, -9.802, 0.693], [-3.921, -5.881, 0.693], [-7.841, -9.802, 0.693], [-7.841, -5.881, 0.693], [-7.841, -1.96, 0.693], [-3.921, -1.96, 0.693], [-5.881, -1.96, 2.079], [-9.802, -9.802, 2.079], [-1.96, -1.96, 2.079], [-5.881, -9.802, 2.079], [-5.881, -5.881, 2.079], [-1.96, -5.881, 2.079], [-9.802, -11.762, 3.465], [-9.802, -7.841, 3.465], [-5.881, -11.762, 3.465], [-5.881, -7.841, 3.465], [-5.881, -3.921, 3.465], [-1.96, -3.921, 3.465], [-3.921, -3.921, 4.852], [-7.841, -11.762, 4.852], [-7.841, -3.921, 4.852], [-3.921, -11.762, 4.852], [-3.921, -7.841, 4.852], [-7.841, -7.841, 4.852], [-3.933, -1.962, 6.268], [-7.827, -9.793, 6.284], [-7.824, -1.965, 6.265], [-3.928, -9.804, 6.278], [-3.964, -5.881, 6.211], [-7.811, -5.886, 6.164], [-9.778, -5.891, 7.459], [-5.928, -5.892, 7.619], [-1.957, -2.022, 7.648], [-9.803, -9.731, 7.682], [-5.881, -1.885, 7.716], [-5.874, -9.877, 7.73], [-1.92, -4.062, 8.929], [-5.952, -3.921, 9.023], [-9.822, -7.685, 8.982], [-5.903, -7.849, 9.055], [-1.956, -0.15, 9.115], [-9.79, -11.635, 9.123], [-3.953, -4.58, 10.29], [-3.98, -7.13, 10.347], [-7.882, -7.714, 10.439], [-7.89, -4.065, 10.453], [-3.931, -11.617, 10.563], [-3.932, -0.244, 10.574], [-6.895, -1.619, 11.871], [-6.878, -10.25, 11.879], [-7.015, -5.914, 11.908], [-2.955, -8.544, 12.001], [-2.971, -3.346, 12.116], [-4.412, -5.931, 12.557], [-4.4, -1.392, 12.636], [-4.416, -10.523, 12.642], [-8.332, -8.286, 12.69], [-8.383, -3.586, 12.703], [-1.737, -1.14, 13.319], [-9.566, -10.734, 13.323], [-9.654, -5.937, 13.375], [-5.651, -8.213, 13.386], [-5.668, -3.652, 13.394], [-7.01, -1.248, 14.407], [-7.019, -5.93, 14.43], [-7.008, -10.627, 14.413], [-3.086, -3.603, 14.468], [-3.073, -8.273, 14.463], [-4.383, -1.235, 15.326], [-4.376, -10.633, 15.323], [-4.39, -5.938, 15.358], [-8.309, -8.295, 15.356], [-8.316, -3.571, 15.372], [-9.627, -10.65, 16.238], [-5.702, -8.28, 16.254], [-9.634, -5.928, 16.264], [-5.707, -3.586, 16.267], [-1.792, -1.222, 16.247], [-3.114, -3.575, 17.234], [-7.028, -1.222, 17.204], [-7.023, -10.646, 17.198], [-3.099, -8.287, 17.214], [-7.028, -5.927, 17.213], [-4.428, -1.229, 18.149], [-4.42, -10.639, 18.139], [-8.339, -8.291, 18.136], [-4.419, -5.926, 18.15], [-8.35, -3.568, 18.159], [-9.656, -5.922, 19.063], [-5.748, -3.571, 19.082], [-1.825, -1.217, 19.067], [-9.656, -10.646, 19.06], [-5.73, -8.287, 19.04], [-3.146, -3.576, 20.061], [-7.072, -1.211, 20.05], [-7.051, -10.646, 20.04], [-3.131, -8.288, 20.021], [-7.049, -5.916, 20.017]]}, "structure_relaxed_in_r2scan": {"lattice_angstrom": [[-7.841, 0.0, 0.0], [-3.921, -11.762, 0.0], [2.831, 1.197, 36.426]], "species": ["Hf", "Hf", "Hf", "Hf", "Hf", "Ru", "Ru", "Ru", "Ru", "Ru", "Hf", "Hf", "Hf", "Hf", "Hf", "Ru", "Ru", "Ru", "Ru", "Ru", "Si", "Si", "Si", "Si", "Si", "Hf", "Ge", "Ge", "Ge", "Ge", "Ge", "Ge", "Si", "Si", "Si", "Si", "Si", "Si", "Ge", "Ge", "Ge", "Ge", "Ge", "Ge", "Si", "Si", "Si", "Si", "Si", "Si", "Ge", "Ge", "Ge", "Ge", "Ge", "Ge", "Si", "Si", "Si", "Si", "Si", "Si", "Ge", "Ge", "Ge", "Ge", "Ge", "Ge", "Si", "Si", "Si", "Si", "Si", "Si", "Ge", "Ge", "Ge", "Ge", "Ge", "Ge", "Si", "Si", "Si", "Si", "Si", "Si", "Ge", "Ge", "Ge", "Ge", "Ge", "Ge", "Si", "Si", "Si", "Si", "Si", "Si", "Ge", "Ge", "Ge", "Ge", "Ge", "Ge", "Si", "Si", "Si", "Si", "Si", "Si", "Ge", "Ge", "Ge", "Ge", "Ge", "Ge", "Ge", "Si", "Si", "Si", "Si", "Si", "Ge", "Ge", "Ge", "Ge", "Si", "Ru", "Ru", "Ru", "Ru", "Ru", "Hf", "Hf", "Hf", "Hf", "Hf", "Ru", "Ru", "Ru", "Ru", "Ru", "Hf", "Hf", "Hf", "Hf", "Hf", "Ru", "Ru", "Ru", "Ru", "Ru", "Hf", "Hf", "Hf", "Hf", "Hf", "Ru", "Ru", "Ru", "Ru", "Ru", "Hf", "Hf", "Hf", "Hf", "Hf", "Ru", "Ru", "Ru", "Ru", "Ru"], "cartesian_positions_angstrom": [[-3.331, -9.471, -15.568], [-3.333, -0.061, -15.544], [-7.247, -7.114, -15.504], [-7.266, -2.435, -15.538], [-3.363, -4.747, -15.501], [-8.575, -9.479, -14.694], [-4.653, -7.138, -14.592], [-4.668, -2.408, -14.622], [-0.702, -0.055, -14.656], [-8.566, -4.735, -14.576], [-9.872, -7.062, -13.644], [-5.93, -0.074, -13.599], [-5.924, -9.506, -13.59], [-2.096, -2.345, -13.569], [-6.003, -4.851, -13.476], [-7.25, -2.391, -12.812], [-3.287, -9.419, -12.769], [-3.289, -4.636, -12.79], [-7.283, -7.319, -12.769], [-7.15, -11.724, -12.77], [-8.467, -9.493, -12.361], [-4.781, -2.624, -12.241], [-0.77, -0.092, -12.295], [-4.674, -7.412, -12.167], [-8.694, -4.383, -12.147], [-9.908, -8.078, -10.678], [-7.808, -5.999, -10.609], [-3.924, -5.74, -10.573], [-7.732, -1.666, -10.452], [-3.924, -10.365, -10.434], [-3.914, -1.38, -10.374], [-7.85, -10.513, -10.297], [-1.914, -1.908, -9.119], [-5.883, -5.799, -9.132], [-5.835, -1.838, -8.97], [-5.868, -9.867, -9.078], [-1.939, -5.899, -9.073], [-9.845, -10.034, -8.87], [-5.888, -7.816, -7.757], [-5.88, -3.891, -7.686], [-1.954, -3.89, -7.703], [-9.835, -7.873, -7.622], [-1.935, -0.014, -7.617], [-5.898, -0.09, -7.396], [-7.817, -7.851, -6.283], [-7.835, -3.91, -6.275], [-3.976, -7.85, -6.269], [-3.922, -3.92, -6.276], [-3.863, -0.003, -6.19], [-0.053, -0.003, -6.164], [-7.841, -5.881, -4.852], [-7.841, -1.96, -4.852], [-3.921, -5.881, -4.852], [-3.921, -1.96, -4.852], [-7.841, -9.802, -4.852], [-3.921, -9.802, -4.852], [-5.881, -9.802, -3.465], [-5.881, -5.881, -3.465], [-9.802, -9.802, -3.465], [-1.96, -5.881, -3.465], [-1.96, -1.96, -3.465], [-5.881, -1.96, -3.465], [-5.881, -7.841, -2.079], [-5.881, -3.921, -2.079], [-9.802, -7.841, -2.079], [-1.96, -3.921, -2.079], [-5.881, -11.762, -2.079], [-9.802, -11.762, -2.079], [-3.921, -11.762, -0.693], [-3.921, -7.841, -0.693], [-7.841, -11.762, -0.693], [-7.841, -7.841, -0.693], [-7.841, -3.921, -0.693], [-3.921, -3.921, -0.693], [-3.921, -9.802, 0.693], [-3.921, -5.881, 0.693], [-7.841, -9.802, 0.693], [-7.841, -5.881, 0.693], [-7.841, -1.96, 0.693], [-3.921, -1.96, 0.693], [-5.881, -1.96, 2.079], [-9.802, -9.802, 2.079], [-1.96, -1.96, 2.079], [-5.881, -9.802, 2.079], [-5.881, -5.881, 2.079], [-1.96, -5.881, 2.079], [-9.802, -11.762, 3.465], [-9.802, -7.841, 3.465], [-5.881, -11.762, 3.465], [-5.881, -7.841, 3.465], [-5.881, -3.921, 3.465], [-1.96, -3.921, 3.465], [-3.921, -3.921, 4.852], [-7.841, -11.762, 4.852], [-7.841, -3.921, 4.852], [-3.921, -11.762, 4.852], [-3.921, -7.841, 4.852], [-7.841, -7.841, 4.852], [-3.935, -1.963, 6.27], [-7.822, -9.788, 6.279], [-7.815, -1.97, 6.263], [-3.93, -9.803, 6.277], [-3.991, -5.88, 6.204], [-7.839, -5.885, 6.164], [-9.815, -5.889, 7.458], [-5.952, -5.885, 7.606], [-1.948, -2.005, 7.637], [-9.796, -9.747, 7.668], [-5.878, -1.875, 7.718], [-5.873, -9.883, 7.726], [-1.935, -4.05, 8.932], [-5.964, -3.918, 9.021], [-9.844, -7.696, 8.979], [-5.922, -7.841, 9.042], [-1.957, -0.154, 9.128], [-9.793, -11.624, 9.137], [-3.966, -4.614, 10.289], [-4.006, -7.093, 10.329], [-7.902, -7.623, 10.416], [-7.907, -4.157, 10.436], [-3.924, -11.655, 10.573], [-3.923, -0.198, 10.578], [-6.873, -1.646, 11.854], [-6.874, -10.21, 11.861], [-7.024, -5.912, 11.968], [-2.923, -8.51, 12.007], [-2.93, -3.354, 12.113], [-4.418, -5.92, 12.584], [-4.393, -1.428, 12.644], [-4.41, -10.464, 12.651], [-8.328, -8.242, 12.688], [-8.383, -3.592, 12.697], [-1.722, -1.124, 13.288], [-9.556, -10.728, 13.291], [-9.662, -5.924, 13.407], [-5.644, -8.197, 13.405], [-5.659, -3.652, 13.417], [-6.993, -1.229, 14.431], [-7.001, -5.924, 14.499], [-6.993, -10.626, 14.434], [-3.083, -3.606, 14.491], [-3.073, -8.248, 14.492], [-4.36, -1.213, 15.309], [-4.356, -10.641, 15.31], [-4.385, -5.926, 15.381], [-8.296, -8.29, 15.362], [-8.306, -3.559, 15.376], [-9.606, -10.636, 16.235], [-5.692, -8.269, 16.262], [-9.617, -5.922, 16.277], [-5.696, -3.578, 16.277], [-1.771, -1.222, 16.243], [-3.098, -3.565, 17.218], [-7.002, -1.216, 17.178], [-6.996, -10.638, 17.171], [-3.087, -8.281, 17.198], [-7.017, -5.92, 17.206], [-4.404, -1.225, 18.128], [-4.401, -10.628, 18.116], [-8.321, -8.277, 18.127], [-4.406, -5.919, 18.149], [-8.331, -3.565, 18.148], [-9.648, -5.915, 19.049], [-5.728, -3.57, 19.056], [-1.798, -1.213, 19.028], [-9.633, -10.637, 19.016], [-5.709, -8.277, 19.015], [-3.12, -3.575, 20.036], [-7.043, -1.208, 20.0], [-7.03, -10.632, 20.001], [-3.107, -8.279, 19.986], [-7.034, -5.908, 20.012]]}}], "notes_on_the_results": {"notes": ["in its cell the two crystals have mixed, so the interface isn't abrupt: the barrier there is that of the mixed layer found, and not of the contact's own crystal and face, and the interface energy includes the heat of that reaction, as far as this thin cell and short search let it go", "the search could add or remove atoms at the chemical potentials given, as if from a reservoir, and the interface energy includes what that gained; had the two crystals been their only source, with pure elements left over, the same cells would give 1.06 J/m², or less if those elements reacted in turn"]}, "run_times": ["structure search with the learned potential PET-MAD, 5 runs (144 to 179 atoms): 369 to 905 s each on 16 vCPUs (AMD EPYC, Intel Xeon).", "r²SCAN relaxation in our DFT code (172 atoms): 339 s on 16 vCPUs (AMD EPYC).", "r²SCAN single point in our DFT code (172 atoms): 1,466 s on 16 vCPUs (AMD EPYC)."]}